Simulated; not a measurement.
{"formula": "Ca4As3", "space_group": "I-43d", "property": "band gap", "method": {"name": "HSE06, without phonons or spin–orbit coupling", "program": "dft", "known_error": "In our tests HSE06 closed several narrow gaps, of up to 0.3 eV, and an optical one of 0.75 eV. A zero can also be false where the real crystal has a lower symmetry."}, "structure": {"cell": {"a": 8.884}, "sites": [["Ca", "16c", 0.0706, 0.0706, 0.0706], ["As", "12a", 0.375, 0, 0.25]], "relaxed_in": "r²SCAN+rVV10", "starting_structure": "a calculated one from the Alexandria database"}, "values": {"band_gap_eV": 0.0}, "ground_state": {"method": "r²SCAN+rVV10", "program": "dft", "energy_above_hull_meV_per_atom": 45, "band_gap_eV": 0.0, "magnetic_order": "none"}, "notes_on_the_results": {"notes": ["The remaining notes are on the crystal's structure and ground state.", "The crystal lies 45 meV per atom above another structure of this formula, a measured one (COD 2241363) in space group Pbam."]}, "run_times": {"this_property": ["HSE06 single point with band energies (14 atoms, 4×4×4 k-mesh, bands at 2 k-points): 47 s on 16 vCPUs (AMD EPYC)."]}}